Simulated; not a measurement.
{"formula": "NiSnTe", "space_group": "Pca2_1", "property": "relaxed structure and formation energy", "method": {"name": "r²SCAN", "program": "dft", "known_error": "On compounds other than oxides and halides in our tests, it missed measured formation enthalpies by 0.06 eV per atom and volumes by 1.6% on average. Its competing phases and elements may have used any of our builds. Put on one zero, their energies agreed within 0.13 meV per atom in nine of ten, but about one magnetic run in fifty ended in another state."}, "notes": ["A learned potential took the relaxation's first steps, and DFT finished it. No distortion of lower symmetry was looked for, except any that an order of spins or orbitals brings, so the crystal may be unstable against one.", "The values with spin–orbit coupling rest on a further run, with no atom moved. All the others leave it out.", "The hull is built from a list of measured and predicted phases of these elements, in the same method. Most of those were relaxed by a learned potential and then loosely by DFT, which in a few left the potential's cell as it was.", "In our tests the cohesive energies of 22 transition metals missed by 0.4 eV per atom on average, and a compound carries its elements' errors in proportion.", "The states at the Fermi level are averaged over about 0.1 eV.", "The formation energy is relative to ferromagnetic fcc Ni, grey Sn and trigonal Te."], "structure": {"cell": {"a": 6.316, "b": 6.317, "c": 6.313}, "sites": [["Ni", "4a", 0.0034, 0.245, 0], ["Sn", "4a", 0.1376, 0.616, 0.1357], ["Te", "4a", 0.129, 0.124, 0.3679]], "relaxed_in": "r²SCAN", "before_relaxation": {"source": "a calculated one from the Alexandria database", "space_group": "Pca2_1", "cell": {"a": 6.352, "b": 6.356, "c": 6.354}, "sites": [["Ni", "4a", 0.0056, 0.2433, 0], ["Sn", "4a", 0.1402, 0.6149, 0.1374], ["Te", "4a", 0.1285, 0.1228, 0.3674]]}}, "values": {"formation_energy_eV_per_atom": -0.208, "energy_above_hull_meV_per_atom": 48, "cohesive_energy_eV_per_atom": 3.6, "band_gap_eV": 0.0, "states_at_fermi_level_per_eV_per_atom": 0.21, "unenhanced_sommerfeld_coefficient_mJ_per_K2_per_mol_of_atoms": 0.49, "density_g_per_cm3": 8.04, "volume_Å3_per_atom": 20.99, "magnetic_order": "none", "formation_energy_with_spin_orbit_eV_per_atom": -0.201, "band_gap_with_spin_orbit_eV": 0.0, "states_at_fermi_level_with_spin_orbit_per_eV_per_atom": 0.2, "dimensions_of_bonding": 3, "is_polar": true, "nearest_neighbours_Å": {"Ni–Te": 2.57, "Ni–Sn": 2.62}, "neighbours": {"Ni": "3 Te (1 at 2.57, 1 at 2.58 and 1 at 2.61 Å) and 3 Sn (2 at 2.62 and 1 at 2.64 Å)", "Sn": "3 Ni (2 at 2.62 and 1 at 2.64 Å) and 3 Te (1 at 2.90, 1 at 3.44 and 1 at 3.53 Å) [4 more Te at 3.81 to 3.92 Å]", "Te": "3 Ni (1 at 2.57, 1 at 2.58 and 1 at 2.61 Å) and 3 Sn (1 at 2.90, 1 at 3.44 and 1 at 3.53 Å)"}, "shortest_distances_of_other_pairs_Å": {"Sn–Sn": 3.46}, "lowest_mixture_of_other_formulas": [{"formula": "Ni2SnTe2", "space_group": "P6_3/mmc", "share_of_atoms": 0.521, "formation_energy_eV_per_atom": -0.265, "structure_is_by_analogy": true}, {"formula": "SnTe", "space_group": "R3m", "share_of_atoms": 0.25, "formation_energy_eV_per_atom": -0.265, "structure_is_by_analogy": true}, {"formula": "Ni6Sn5", "space_group": "C2/c", "share_of_atoms": 0.229, "formation_energy_eV_per_atom": -0.226, "structure_is_from": "our own calculations"}], "energy_above_that_mixture_meV_per_atom": 48}, "notes_on_the_results": {"notes": ["Through its 3 Te, Ni shares an edge with 1 Sn, and corners with 6 Ni (Ni–Te–Ni 117 to 119°) and 7 Sn. Through its 3 Te, Sn shares an edge with 1 Ni, and corners with 7 Ni and 6 Sn (Sn–Te–Sn 75 to 140°).", "Another structure of this formula, one built by analogy in space group Pbca, lies 43 meV per atom below the crystal. That structure has a formation energy of −0.251 eV per atom and 21.2 Å³ per atom, and is listed with 24 atoms in its primitive cell. On its own mesh of k-points, that structure's gap is zero in r²SCAN.", "No lower state came from starting with parallel spins.", "It has no gap, as the valence and conduction bands overlap, by at least 0.38 eV.", "With spin–orbit coupling it has no gap, as the valence and conduction bands overlap by at least 0.41 eV. Without it there is none, as they overlap by at least 0.38 eV. The two overlaps come from different k-points, so a change in them needn't all be the coupling's."]}, "run_times": {"relaxation_and_ground_state": ["The learned potential PET-OMat, first guess at the structure, which DFT may not use (12 atoms): 9 s on 4 vCPUs (AMD EPYC).", "r²SCAN single point, 4 runs (12 atoms): from 29 s (128 k-points, light settings) to 62 s (128 k-points, spin-polarised, light settings) on 4 vCPUs (Intel Xeon), summing to 2.9 min.", "r²SCAN single point (12 atoms, 360 k-points): 33 s on 16 vCPUs (Intel Xeon).", "r²SCAN relaxation, 2 runs (12 atoms): 33 s (150 k-points, 6 steps) and 49 s (360 k-points, 4 steps) on 16 vCPUs (Intel Xeon).", "r²SCAN single point with band energies, 2 runs (12 atoms, 200 k-points): 41 s (bands at 184 k-points) and 62 s (bands at 532 k-points) on 16 vCPUs (Intel Xeon).", "r²SCAN single point with band energies, 2 runs (12 atoms, 200 k-points): 59 s (bands at 32 k-points) and 69 s (bands at 22 k-points) on 4 vCPUs (Intel Xeon).", "r²SCAN single point with density of states (12 atoms, 5×5×5 k-mesh, 10×10×10 k-mesh for the density of states): 26 s on 16 vCPUs (Intel Xeon).", "r²SCAN+SOC single point with density of states (12 atoms, 5×5×5 k-mesh, 10×10×10 k-mesh for the density of states): 2.8 min on 16 vCPUs (Intel Xeon).", "r²SCAN+SOC single point with band energies (12 atoms, 5×5×5 k-mesh, bands at 16 k-points): 44 s on 16 vCPUs (Intel Xeon).", "Together these used 2.4 vCPU-hours."]}}